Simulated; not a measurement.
{"formula": "Pb2FeIrO8", "space_group": "Cmmm", "property": "plasma frequency and Fermi velocity", "method": {"name": "r²SCAN", "program": "The DFT code and BoltzTraP2 26.3.1", "known_error": "In our tests on 28 metals, its plasma frequencies missed the measured ones by 13% in the median and were mostly too high, most of all in the magnets Fe and FeSn, at 1.7 and 2.6 times the measured."}, "notes": ["BoltzTraP2 interpolated the bands from 506 irreducible k-points. The sums over the Fermi surface are at 300 K, without spin–orbit coupling, averaged over magnetic domains. The plasma frequency is Drude's, unscreened. All electrons are taken to have one mean free path λ, which isn't calculated. Correlations that make electrons heavier are left out.", "These are the figures of the magnetic order that is given, and can change much with that order.", "The remaining notes are on the crystal's structure and ground state.", "Without a U, r²SCAN can turn an insulating oxide or halide with moments into a metal.", "The magnetic orders were compared without spin–orbit coupling, which is strong on Ir, and can change which is lowest.", "r²SCAN can give a metal moments that are too large, or that the real one lacks, and can choose the wrong order."], "caution": "Some of these results are doubtful; see the notes after them.", "structure": {"cell": {"a": 6.69, "b": 6.76, "c": 6.555}, "sites": [["Pb", "4k", 0, 0, 0.2463], ["Fe", "2b", 0.5, 0, 0], ["Ir", "2c", 0.5, 0, 0.5], ["O", "4g", 0.2119, 0, 0], ["O", "4h", 0.2125, 0, 0.5], ["O", "8n", 0, 0.3218, 0.2595]], "relaxed_in": "r²SCAN", "starting_structure": "a calculated one from the Alexandria database"}, "values": {"plasma_frequency_eV": 0.41, "rms_fermi_velocity_1e5_m_per_s": 1.19, "resistivity_times_mean_free_path_1e-16_ohm_m2": 384, "lowest_plasma_frequency_eV": 0.29, "highest_plasma_frequency_eV": 0.51, "resistivity_times_mean_free_path_along_best_axis_1e-16_ohm_m2": 250, "resistivity_times_mean_free_path_along_worst_axis_1e-16_ohm_m2": 713}, "ground_state": {"method": "r²SCAN", "program": "dft", "energy_above_hull_meV_per_atom": 96, "magnetic_order": "antiferromagnetic"}, "notes_on_the_results": {"notes": ["The plasma frequency is 0.51 eV along c, 0.39 along a and 0.29 along b, with a root mean square of 0.41. On their own k-mesh, these sums have 0.055 states per eV and atom at the Fermi level.", "The resistivity times λ is 250 × 10⁻¹⁶ Ω m² along c, 415 along a and 713 along b, with a harmonic mean of 384.", "In this method it has few carriers, whose number rests on a slight overlap of the bands, so these figures are only rough.", "The remaining notes are on the crystal's structure and ground state.", "In its magnetic order, a distortion shifts atoms by up to 0.01 Å, which is averaged out in the structure that is given."]}, "run_times": {"this_property": ["r²SCAN single point with band energies, 5 runs (24 atoms, 324 k-points, spin-polarised): from 37 s (bands at 203 k-points) to 2.5 min (bands at 506 k-points) on 16 vCPUs, summing to 8.3 min.", "BoltzTraP2, band interpolation and Boltzmann transport, 3 runs (24 atoms, 6 bands): from 2 s (80 irreducible k-points) to 4 s (506 irreducible k-points) on 4 vCPUs (AMD EPYC), summing to 9 s.", "Together these used 2.2 vCPU-hours."]}}